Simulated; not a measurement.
{"reaction": "[Co(H₂O)₆]²⁺ + I⁻ ⇌ [CoI(H₂O)₅]⁺ + H₂O", "what": "Binding of I⁻, to give Co(II) with 1 × iodide, at a net charge of +1", "ligand": {"name": "iodide", "as_a_neutral_molecule": "HI", "SMILES_without_its_movable_protons,_and_with_its_donors_numbered": "[I-:1]"}, "about": "An equilibrium in water at 25 °C and infinite dilution, of the sort that decides what wet etches, cleans and polishes dissolve and keep in solution. A complex here has one central atom, and is given in its lowest form found, with whatever number of bound waters that has. Ions and ligands are crossed to fill series, so many of these species would really precipitate, polymerise or react further, or form too slowly to be seen, and none of that is considered.", "series": ["Binding of I⁻, to give M(II) with 1 × iodide, at a net charge of +1", "Binding of L, with a charge of −1, to give Co(II) with 1 × L, at a net charge of +1", "Binding of I⁻, to give Co(II) with n × iodide, at a net charge of +2 − n"], "method": {"solvent": "There are two models of the water, both inside a continuum. The fuller one gives each solute 12 explicit outer waters, beyond any that are bound to its centre. The other has no outer waters. The continuum has no hydrogen bonds, and hydrates small or highly charged ions too weakly, so without outer waters a reaction that neutralises charge is often too favourable by many powers of ten.", "structures": "The learned potential OrbMol-v2, with a cheap continuum and corrections from DFT, searched the number of bound waters, the donors, the protons' places, the shape and the conformation. The lowest forms were then relaxed in B3LYP-D4 by PySCF, in C-PCM water with SMD's radii, with def2-SVP on H to F, def2-TZVP on heavier atoms (less the main groups' f functions), and diffuse functions on N, chalcogens and halogens. They were ranked by their free energy in ωB97M-V, the main method, less 8 kJ/mol for each bound water, which is our estimate of its gain from outer waters. The lowest was given outer waters, as were any close second and any likely form with one or two more bound waters, which may last only among outer ones. The lowest of those was then taken, by that method and the potential's vibrations, or by DFT's own where those were in doubt. It's used in every method. The model with no outer waters uses the form from which that cluster was begun, which needn't be its own lowest. Except under its clusters, a species is described below as it is with no outer waters.", "outer_waters": "The learned potential searched about 250 arrangements of the outer waters on that form, and B3LYP-D4 relaxed the whole of the likeliest cluster in which the solute keeps its protons and ligands. Its vibrations are from one-sided differences of DFT's forces, less the potential's estimate of their anharmonic error. A solute X has the chemical potential of X(H₂O)₁₂, less that of (H₂O)₁₂ at a twelfth of the liquid's concentration. One minimum so stands for the liquid's many arrangements. Bound waters may come off as it relaxes, which leaves more than 12 outer ones, and those further ones are subtracted at water's own chemical potential. The solute's conformation isn't searched again among the waters, so it may keep an inner hydrogen bond that they would really open. A free ligand, or an ion with only water's ligands, usually has the mean of two or three independent searches. Any CCSD(T) value with outer waters is ωB97M-V's, plus what CCSD(T) changes in the reaction without them, in which each proton is for this counted as H₃O⁺ less H₂O. There is none if a species has another form among the waters.", "free_energies": "All methods share the terms for nuclear motion: a rigid rotor with B3LYP-D4's unscaled harmonic vibrations, from differences of its forces, with Grimme's free-rotor entropy for modes under about 100 cm⁻¹. Small imaginary wavenumbers, which waters' nearly free turns often give, count as real. The terms include the spin's multiplicity and the symmetry number, which for a complex and its clusters is that of its donors on the nearest ideal polyhedron, halved if it's chiral and its ligand isn't. A linear complex has the whole molecule's, if that is larger. Other forms, conformers and orbital degeneracy aren't counted. Solutes are at 1 mol/L, and water is the pure liquid.", "energies": "Final energies are single points by PySCF, in the def2-TZVPD basis with density fitting, in SMD's continuum of water at 25 °C, with SMD18's radii for Br and I and at least 2 Å for each metal. Elements past Kr have def2's scalar-relativistic core potentials, and there is no other relativity, no spin–orbit coupling and no counterpoise correction. The second continuum is C-PCM, with 1.2 times the van der Waals radii (1.32 Å for H, and at least 2.4 Å for metals) and no surface tensions. The values in a vacuum are on the same structures. There most ions with two or more negative charges don't bind their last electrons, which only the basis holds in. Open shells are unrestricted. Several fillings of the centre's open shell were tried where its levels lie close.", "water": "With outer waters, a water molecule's chemical potential is the step from (H₂O)₁₂ to (H₂O)₁₃, by the means of about 16 searches of each. Without them, it's that of one molecule in the continuum, at 55.34 mol/L.", "properties": "Charges, spins and Wiberg's bond orders are of ωB97M-V's orbitals in SMD, in intrinsic atomic orbitals that are built on the free atoms' Hartree–Fock orbitals. The frontier levels are that calculation's too, where the lowest empty one is often a diffuse state, and the dipole is about the centre of mass.", "tests": "Of 464 species that were searched again with twice the starts, 13 came out over 14 kJ/mol lower with outer waters, which is 2.5 powers of ten in a constant, and 13 as much higher. The largest fall was 25 kJ/mol. Of 925 searches of outer waters on ions that had several, 1 ended over 25 kJ/mol above their middle one, or the lower of two. Such a stray is left out, but wouldn't be noticed in a complex with a ligand, which nearly always has only one. In 189 reactions with no outer waters, ωB97M-V/def2-QZVPPD was 2.9 kJ/mol from the main method on average (4.2% of their free energies' mean size). In 189 reactions with no outer waters, ωB97M-V by Psi4 was 0.9 kJ/mol from the main method on average (1.3% of their free energies' mean size).", "runs": "The runs below include those on rival forms, whose warnings needn't apply to the forms that are used."}, "results": [{"model": "with 12 outer waters", "equation": "[Co(H₂O)₆]²⁺ + I⁻ ⇌ [CoI(H₂O)₅]⁺ + H₂O", "known_error": "Against 553 binding constants that were measured, or follow from measured constants, ωB97M-V's values with 12 outer waters were 2.5 powers of ten off on average (50% of their mean size), with a mean error of +1.8. The other methods' average misses were: PBE0-D3(BJ) 3.3, r²SCAN-D4 2.9, CCSD(T) 2.5 (on 131). Between like-charged cases that differ only in the ion or the ligand, the 2741 changes were off by 67% of their measured mean size, and 92% of the 1754 of a power of ten or more had the right sign. Within one oxidation state, the 2708 changes were off by 67% of their measured mean size, and 92% of the 1736 of a power of ten or more had the right sign. The check of ωB97M-V, whose marks were 2 powers of ten, 50% and 85%, was missed. For the 270 with a ligand that we class, like this one, as binding by one donor, the mean error was +0.3, with a standard deviation of 1.9. For the 137 with this case's charges, the mean error was +1.3, with a standard deviation of 2.0. For the 52 with this ion, the mean error was +2.8, with a standard deviation of 2.4. For the 4 with this ligand, the mean error was −0.8.", "scatter": "Independent searches of one solute's outer waters scatter by about 6 kJ/mol, which here is a standard deviation of about 1.3 in the value.", "log₁₀ K of binding": {"ωB97M-V": -1.2, "PBE0-D3(BJ)": -0.1, "r²SCAN-D4": -0.9}, "agreement": "The 3 methods agree in sign, and span 1.1, or 92% of ωB97M-V's value. They share the structures and the model of the water, whose errors aren't in that spread."}, {"model": "with no outer waters", "equation": "[Co(H₂O)₆]²⁺ + I⁻ ⇌ [CoI(H₂O)₅]⁺ + H₂O", "known_error": "Against 553 binding constants that were measured, or follow from measured constants, ωB97M-V's values with no outer waters were 9.3 powers of ten off on average (185% of their mean size), with a mean error of +9.3. The other methods' average misses were: PBE0-D3(BJ) 10.0, r²SCAN-D4 10.1, LC-ωPBE-D3(BJ) 10.4, CCSD(T) 9.1 (on 188). Between like-charged cases that differ only in the ion or the ligand, the 2741 changes were off by 121% of their measured mean size, and 93% of the 1754 of a power of ten or more had the right sign. Within one oxidation state, the 2708 changes were off by 120% of their measured mean size, and 93% of the 1736 of a power of ten or more had the right sign. The check of ωB97M-V, whose marks were 2 powers of ten, 50% and 85%, was missed. For the 270 with a ligand that we class, like this one, as binding by one donor, the mean error was +6.9, with a standard deviation of 5.1. For the 137 with this case's charges, the mean error was +7.7, with a standard deviation of 4.2. For the 52 with this ion, the mean error was +7.8, with a standard deviation of 5.1. For the 4 with this ligand, the mean error was +4.8.", "log₁₀ K of binding": {"ωB97M-V": 3.2, "PBE0-D3(BJ)": 3.8, "r²SCAN-D4": 3.7, "LC-ωPBE-D3(BJ)": 4.1}, "agreement": "The 4 methods agree in sign, and span 0.9, or 28% of ωB97M-V's value. They share the structures and the model of the water, whose errors aren't in that spread.", "in_another_continuum": {"ωB97M-V in C-PCM": 3.2}}], "free_energy's_parts_kJ_per_mol": {"ωB97M-V energy in a vacuum": -768.0, "ωB97M-V SMD solvation": 758.3, "B3LYP-D4 nuclear motion, with spin and symmetry": -8.5, "total with no outer waters": -18.3, "ωB97M-V change to the model with outer waters": 24.9, "total with 12 outer waters": 6.6}, "species": [{"species": "[Co(H₂O)₆]²⁺", "spin": "quartet", "spins_tried": ["quartet"], "ωB97M-V_⟨S²⟩": 3.754, "coordination_number": 6, "shape": "octahedral", "bonds_to_the_centre": [{"donor": "H₂O", "B3LYP-D4_lengths_Å": [2.112, 2.113, 2.113, 2.126, 2.126, 2.126], "ωB97M-V_bond_orders": [0.16, 0.16, 0.16, 0.16, 0.16, 0.16]}], "ωB97M-V_charges_e": {"Co": 1.44, "H₂O, on average": 0.09}, "ωB97M-V_spin_on_the_centre": 2.8, "most_positive_proton": {"on": "O", "ωB97M-V_charge_e": 0.436, "B3LYP-D4_bond_length_Å": 0.971}, "ωB97M-V_levels_eV": {"highest filled": -10.672, "lowest empty": 0.311}, "ωB97M-V_dipole_D": 8.37, "ωB97M-V_SMD_solvation_energy_kJ_per_mol": -928.8, "B3LYP-D4_zero_point_energy_kJ_per_mol": 384.8, "B3LYP-D4_symmetric_stretch_of_the_bonds_to_the_centre_cm⁻¹": 346, "symmetry_number": 24, "searched": {"relaxations by the learned potential": 396, "constitutions ranked by DFT": 13, "forms that DFT began to relax": 12}, "other_forms": [{"form": "[Co(H₂O)₅]²⁺", "spin": "quartet", "shape": "trigonal bipyramidal", "donors": {"H₂O": 5}, "free_energy_above_it_with_no_outer_waters_kJ_per_mol": {"ωB97M-V": 27.5, "PBE0-D3(BJ)": 23.6, "r²SCAN-D4": 29.8, "LC-ωPBE-D3(BJ)": 21.7}}], "its_clusters_with_outer_waters": [{"hydrogen_bonds_given_to_the_outer_waters": 12, "hydrogen_bonds_taken_from_them": 6, "ωB97M-V_charge_on_them_e": 0.52, "B3LYP-D4_bonds_to_the_centre_Å": {"H₂O": [2.138, 2.142, 2.143, 2.153, 2.156, 2.156]}, "ωB97M-V_chemical_potential_less_that_with_no_outer_waters_kJ_per_mol": -12.3}, {"hydrogen_bonds_given_to_the_outer_waters": 12, "hydrogen_bonds_taken_from_them": 3, "ωB97M-V_charge_on_them_e": 0.63, "B3LYP-D4_bonds_to_the_centre_Å": {"H₂O": [2.072, 2.134, 2.137, 2.148, 2.15, 2.172]}, "ωB97M-V_chemical_potential_less_that_with_no_outer_waters_kJ_per_mol": -23.4}, {"hydrogen_bonds_given_to_the_outer_waters": 12, "hydrogen_bonds_taken_from_them": 4, "ωB97M-V_charge_on_them_e": 0.59, "B3LYP-D4_bonds_to_the_centre_Å": {"H₂O": [2.073, 2.13, 2.151, 2.156, 2.162, 2.167]}, "ωB97M-V_chemical_potential_less_that_with_no_outer_waters_kJ_per_mol": -14.9}]}, {"species": "I⁻", "spin": "singlet", "ωB97M-V_most_negative_donor's_charge_e": -1.0, "ωB97M-V_levels_eV": {"highest filled": -8.031, "lowest empty": 1.075}, "ωB97M-V_dipole_D": 0.0, "ωB97M-V_SMD_solvation_energy_kJ_per_mol": -234.9, "B3LYP-D4_zero_point_energy_kJ_per_mol": 0.0, "symmetry_number": 1, "its_clusters_with_outer_waters": [{"hydrogen_bonds_given_to_the_outer_waters": 0, "hydrogen_bonds_taken_from_them": 4, "ωB97M-V_charge_on_them_e": -0.2, "ωB97M-V_chemical_potential_less_that_with_no_outer_waters_kJ_per_mol": -5.4}, {"hydrogen_bonds_given_to_the_outer_waters": 0, "hydrogen_bonds_taken_from_them": 5, "ωB97M-V_charge_on_them_e": -0.24, "ωB97M-V_chemical_potential_less_that_with_no_outer_waters_kJ_per_mol": -13.8}, {"hydrogen_bonds_given_to_the_outer_waters": 0, "hydrogen_bonds_taken_from_them": 4, "ωB97M-V_charge_on_them_e": -0.22, "ωB97M-V_chemical_potential_less_that_with_no_outer_waters_kJ_per_mol": -7.8}]}, {"species": "[CoI(H₂O)₅]⁺", "spin": "quartet", "spins_tried": ["quartet"], "ωB97M-V_⟨S²⟩": 3.755, "coordination_number": 6, "shape": "octahedral", "opposite_each_other": ["H₂O and H₂O", "H₂O and H₂O", "H₂O and I"], "bonds_to_the_centre": [{"donor": "I", "B3LYP-D4_lengths_Å": [2.774], "ωB97M-V_bond_orders": [0.29]}, {"donor": "H₂O", "B3LYP-D4_lengths_Å": [2.125, 2.127, 2.137, 2.139, 2.159], "ωB97M-V_bond_orders": [0.16, 0.16, 0.16, 0.15, 0.13]}], "ωB97M-V_charges_e": {"Co": 1.37, "I": -0.79, "H₂O, on average": 0.08}, "ωB97M-V_spin_on_the_centre": 2.79, "most_positive_proton": {"on": "O", "ωB97M-V_charge_e": 0.435, "B3LYP-D4_bond_length_Å": 0.971}, "ωB97M-V_levels_eV": {"highest filled": -8.662, "lowest empty": 0.422}, "ωB97M-V_dipole_D": 18.55, "ωB97M-V_SMD_solvation_energy_kJ_per_mol": -374.6, "B3LYP-D4_zero_point_energy_kJ_per_mol": 321.5, "symmetry_number": 4, "searched": {"relaxations by the learned potential": 132, "constitutions ranked by DFT": 5, "forms that DFT began to relax": 6}, "other_forms": [{"form": "[CoI(H₂O)₄]⁺", "spin": "quartet", "shape": "trigonal bipyramidal", "donors": {"I": 1, "H₂O": 4}, "free_energy_above_it_with_no_outer_waters_kJ_per_mol": {"ωB97M-V": 14.1, "PBE0-D3(BJ)": 9.4, "r²SCAN-D4": 12.5, "LC-ωPBE-D3(BJ)": 8.9}}], "B3LYP-D4_harmonic_wavenumbers_cm⁻¹": "41 56 69 82 89 109 120 125 129 135 141 147 150 156 170 237 265 311 319 326 385 399 403 416 433 532 558 562 567 586 1576 1577 1580 1583 1585 3737 3743 3744 3748 3751 3813 3821 3821 3822 3827", "B3LYP-D4_atoms_Å": "Co 0.000 0.000 0.000; I 1.583 -0.928 2.081; O -1.772 -0.240 1.173; O -1.192 0.719 -1.650; O -0.038 2.040 0.602; O 1.646 0.349 -1.298; O -0.248 -1.965 -0.802; H 2.299 -0.367 -1.368; H 0.205 2.202 1.528; H -1.908 1.325 -1.400; H 0.117 -2.663 -0.232; H -2.596 -0.164 0.663; H -1.614 0.028 -2.186; H 0.169 -2.097 -1.669; H -1.848 -1.075 1.663; H 0.533 2.627 0.079; H 1.394 0.566 -2.210", "its_clusters_with_outer_waters": [{"hydrogen_bonds_given_to_the_outer_waters": 9, "hydrogen_bonds_taken_from_them": 5, "ωB97M-V_charge_on_them_e": 0.4, "B3LYP-D4_bonds_to_the_centre_Å": {"I": [2.882], "H₂O": [2.106, 2.117, 2.12, 2.17, 2.183]}, "ωB97M-V_chemical_potential_less_that_with_no_outer_waters_kJ_per_mol": -10.0}], "the_first_cluster's_B3LYP-D4_atoms_Å": "Co 0.000 0.000 0.000; I 1.423 -1.657 1.881; O -1.845 -0.524 0.871; O -1.002 1.260 -1.454; O 0.064 1.703 1.260; O 1.839 0.534 -0.903; O -0.336 -1.684 -1.347; H 2.503 -0.169 -1.131; H 0.962 2.112 1.265; H -1.419 2.046 -1.022; H -0.486 -2.505 -0.852; H -2.676 -0.288 0.391; H -1.699 0.775 -1.948; H 0.389 -1.889 -2.004; H -1.912 -1.493 1.049; H -0.570 2.395 0.962; H 1.697 1.056 -1.739; O 2.678 2.445 0.906; H 3.263 2.080 1.588; H 2.583 1.728 0.237; O -2.565 -0.667 -2.635; H -2.658 -0.859 -3.580; H -1.818 -1.217 -2.302; O -4.481 2.598 0.318; H -4.815 2.539 1.226; H -4.426 1.664 0.002; O -1.885 3.287 0.096; H -1.805 4.212 -0.181; H -2.855 3.117 0.239; O -4.147 0.001 -0.534; H -4.857 -0.636 -0.360; H -3.750 -0.264 -1.399; O 5.720 -0.002 -2.975; H 6.285 0.504 -2.370; H 6.333 -0.589 -3.446; O 3.654 -1.293 -1.715; H 4.436 -0.868 -2.141; H 3.991 -1.932 -1.043; O 1.127 1.923 -3.100; H 0.244 1.820 -2.683; H 1.144 1.249 -3.822; O -1.768 -3.214 1.438; H -1.848 -3.796 0.665; H -0.811 -3.193 1.634; O 1.574 -2.117 -3.155; H 2.421 -1.894 -2.679; H 1.673 -3.026 -3.477; O 4.275 -3.095 0.260; H 3.537 -2.798 0.832; H 5.075 -2.894 0.771; O 1.260 -0.084 -4.990; H 0.431 -0.218 -5.474; H 1.341 -0.868 -4.396"}], "run_times": ["a search by a learned potential (OrbMol-v2, with a cheap continuum), with single points by B3LYP-D4 in C-PCM water in PySCF, 3 runs (3 to 22 atoms): 18 to 286 s each on 8 vCPUs (AMD EPYC).", "relaxation of the likeliest forms by B3LYP-D4 in C-PCM water, in PySCF, 3 runs (20 to 22 atoms): 819 to 1,252 s each on 8 vCPUs (AMD EPYC, Intel Xeon).", "a search by a learned potential (OrbMol-v2, with a cheap continuum), with single points and forces by B3LYP-D4 in C-PCM water in PySCF, 2 runs (20 to 22 atoms): 247 to 264 s each on 8 vCPUs (AMD EPYC).", "relaxation of the likeliest forms by B3LYP-D4 in C-PCM water, in PySCF (3 atoms): 17 s on 4 vCPUs (AMD EPYC).", "vibrations by B3LYP-D4 in C-PCM water, in PySCF (3 atoms): 5 s on 4 vCPUs (AMD EPYC).", "def2-TZVPD single points in PySCF, in four functionals in SMD water, and in ωB97M-V also in C-PCM and a vacuum, 9 runs (1 to 19 atoms): 9 to 590 s each on 4 vCPUs (AMD EPYC, Intel Xeon).", "vibrations by B3LYP-D4 in C-PCM water, in PySCF, 4 runs (14 to 19 atoms): 251 to 456 s each on 16 vCPUs (AMD EPYC, Intel Xeon).", "a search of outer waters by a learned potential (OrbMol-v2, with a cheap continuum), 7 runs (37 to 55 atoms): 407 to 971 s each on 32 vCPUs (AMD EPYC, Intel Xeon).", "relaxation with outer waters by B3LYP-D4 in C-PCM water, in PySCF, 7 runs (37 to 55 atoms): 264 to 2,629 s each on 16 vCPUs (AMD EPYC, Intel Xeon).", "vibrations with outer waters by B3LYP-D4 in C-PCM water, in PySCF, 15 runs (37 to 55 atoms): 628 to 2,605 s each on 32 vCPUs (AMD EPYC, Intel Xeon).", "def2-TZVPD single points in PySCF, in three functionals in SMD water, 4 runs (53 to 55 atoms): 1,372 to 1,709 s each on 16 vCPUs (AMD EPYC).", "single point by B3LYP-D4 in C-PCM water, in PySCF (1 atoms): 11 s on 4 vCPUs (Intel Xeon).", "def2-TZVPD single points in PySCF, in three functionals in SMD water, 3 runs (37 atoms): 615 to 781 s each on 8 vCPUs (AMD EPYC)."]}